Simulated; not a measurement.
{"formula": "SnV3O8", "space_group": "P1", "property": "surface energy and band edges", "of": {"face": "(0 0 1)", "terminations": ["2 O, with V at 0.20 Å beneath it as cut", "2 O, with V at 0.33 Å beneath it as cut"]}, "method": {"name": "r²SCAN+U (U = 1 eV on V) on a slab", "program": "dft"}, "notes": ["The cut breaks 17.7 V–O (1.95 to 2.15 Å) bonds per nm², for the two new faces together.", "The slab's two sides differ, so its energy and stress are their means, and any pair of numbers is in the order of the terminations.", "With a U, the d or f electrons at a face may have several states, and no other was sought.", "The slab is bare and stoichiometric. A learned potential (PET-OMat) chose its cut.", "The values leave out spin–orbit coupling.", "The remaining notes are on the crystal's structure and ground state.", "r²SCAN+U can choose the wrong magnetic order, or give one to a crystal that really has none.", "A U can give moments to a compound with one d electron that really has none, as it does the metal SrVO₃, and VO₂, whose ions really pair.", "With a U, an order of the d orbitals can distort a crystal far more than it really does."], "caution": "Some of these results are doubtful; see the notes after them.", "structure": {"cell": {"a": 4.534, "b": 4.988, "c": 5.494, "alpha": 89.26, "beta": 89.34, "gamma": 89.15}, "sites": [["Sn", "1a", 0, 0, 0], ["V", "1a", 0.021, 0.5216, 0.346], ["V", "1a", 0.5043, 0.0197, 0.5032], ["V", "1a", 0.5152, 0.4917, 0.8309], ["O", "1a", 0.2299, 0.6506, 0.0481], ["O", "1a", 0.2344, 0.1705, 0.297], ["O", "1a", 0.2639, 0.6719, 0.5398], ["O", "1a", 0.2798, 0.1882, 0.7733], ["O", "1a", 0.7086, 0.8364, 0.7685], ["O", "1a", 0.7274, 0.3363, 0.5408], ["O", "1a", 0.7616, 0.3553, 0.0416], ["O", "1a", 0.7722, 0.8322, 0.2907]], "relaxed_in": "r²SCAN+U (U = 1 eV on V)", "starting_structure": "a calculated one from the Alexandria database", "slab": {"atoms": 36, "thickness_A": 16.5, "surface_cell": {"a": 4.53, "b": 4.99, "gamma": 90.9}}}, "values": {"mean_surface_energy_J_per_m2": null, "ionisation_energy_eV": null, "electron_affinity_eV": null}, "ground_state": {"method": "r²SCAN+U", "program": "dft", "energy_above_hull_meV_per_atom": 32, "magnetic_order": "ferromagnetic"}, "notes_on_the_results": {"notes": ["As cut, the slab has an electric field inside, from a polar cut or from charge that passes between its sides, and it wasn't relaxed. Another termination of this face needn't have one. Such a field tilts a slab's levels, and makes its energy depend on its thickness. So its figures are unreliable, and none is given as a value.", "The remaining notes are on the crystal's structure and ground state.", "The crystal's relaxation began in space group P2 with 12 atoms in the primitive cell, and didn't keep that symmetry."], "on_the_method": {"known_error": "None applies, since it gives no value."}}, "run_times": {"this_property": ["The learned potential PET-OMat, first guess at the structure, which DFT may not use (12 atoms): 9 s on 4 vCPUs (Intel Xeon).", "The learned potential PET-OMat, screening and relaxations of candidate slabs, 5 runs (at most 96 atoms): from 1.8 min (1 face) to 6.5 min (14 faces) on 16 vCPUs, summing to 16 min.", "r²SCAN+U single point, 35 runs (spin-polarised): from 19 s (12 atoms, 240 k-points) to 36 min (144 atoms, 12 k-points, cell with vacuum) on 16 vCPUs (AMD EPYC), summing to 2.8 h.", "r²SCAN+U single point, 6 runs (spin-polarised, cell with vacuum): from 5.3 min (60 atoms, 120 k-points) to 67 min (120 atoms, 60 k-points) on 32 vCPUs, summing to 2.5 h.", "r²SCAN+U relaxation in a fixed cell, 14 runs (spin-polarised): from 40 s (12 atoms, 240 k-points, 7 steps) to 19 min (60 atoms, 40 k-points, cell with vacuum, 17 steps) on 16 vCPUs (AMD EPYC), summing to 95 min.", "r²SCAN+U single point with band energies, 3 runs (spin-polarised): from 16 s (12 atoms, 160 k-points, bands at 1 k-point) to 9.2 min (60 atoms, 96 k-points, bands at 29 k-points, cell with vacuum) on 16 vCPUs (AMD EPYC), summing to 18 min.", "r²SCAN+U single point with band energies (12 atoms, 54 k-points, bands at 1 k-point, spin-polarised): 12 s on 4 vCPUs (AMD EPYC).", "HSE06 single point with band energies (12 atoms, 54 k-points, bands at 6 k-points, spin-polarised): 59 s on 16 vCPUs (AMD EPYC).", "HSE06 single point, 2 runs (spin-polarised, cell with vacuum): 78 min (48 atoms, 9 k-points) and 85 min (36 atoms, 15 k-points) on 16 vCPUs (AMD EPYC).", "Together these used 204 vCPU-hours.", "These runs were for 9 cuts of its faces together."]}}